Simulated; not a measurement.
{"fragment": "MoH(CO)3", "formula": "MoC3HO3", "face": "Mo(110)", "about": "Part of a network of reactions for the thermal atomic layer deposition of Mo on itself. The slab was cut from the crystal at rev-vdW-DF2's lattice (a = 3.149 Å), and is 6.7 Å thick, with its lowest 50% of atoms held. In rev-vdW-DF2's tests of this slab with Cl, CO and an adatom, a finer k-mesh than the energies' moved an energy of adsorption by up to 0.03 eV (1.5%), a wider cell (where the site was the same) by 0.02 eV (0.8%), and more held layers by 0.02 eV (0.9%), where the percentages are of those energies' mean size. ", "method": "Plane-wave PAW DFT. rev-vdW-DF2 made the structures and vibrations, from starts that learned potentials proposed, and r²SCAN+rVV10, optB88-vdW and RPBE are single points on those structures. optB88-vdW is close kin to rev-vdW-DF2, so their agreement shows little, and RPBE has no dispersion, so it binds large fragments too weakly. A star marks what is adsorbed. Each fragment is alone in its cell on a clean face, where a film that grows is crowded and rough. Energies are electronic, with no zero-point energy unless they say so. The slab is Mo64, with its lowest 32 atoms held, in a cell of 1.12 nm² by 25 Å, with a dipole correction. Its k-mesh is 2×2 shifted for structures and 3×3 for energies, which are extrapolated from a Gaussian smearing of 0.2 eV. Each energy had a search for lower electronic states. rev-vdW-DF2's also tested for a magnet, and the other methods have spin only where it found one. Free molecules and solids were relaxed in rev-vdW-DF2 too, in cells and meshes of their own, and each method has one cutoff for them and the slab. Atoms count as bonded within 1.22 times the sum of their covalent radii plus 0.1 Å, and hollows of different stacking aren't told apart. Wavenumbers are with the slab held still, so by the reduced mass the stretch of a bond to one of its atoms is too low, by up to about half where that atom is much the lighter.", "search": "The learned potential PET-MAD relaxed 112 starts, which were made by docking it at random sites. It then tried 96 changes to the lowest. Another learned potential relaxed 144 more starts. DFT relaxed 7 of the proposed structures. Its state came from none of those searches' starts, but from a second search or a saddle's descent.", "known_errors": ["Against 9 binding energies of H, O and small molecules on Ru, Rh and Ir, derived from measurements, the mean absolute error was 0.33 eV (29% of the mean size) in rev-vdW-DF2, 0.49 (43%) in r²SCAN+rVV10, 0.33 (29%) in optB88-vdW and 0.29 (25%) in RPBE. In rev-vdW-DF2, all of them were too strong. RPBE's error is mostly that of NH₃ and two alkanes, which it binds too weakly or not at all. In rev-vdW-DF2, 7 differences between them of over 0.2 eV (0.61 on average) were 25% off, and 100% had the right sign. So rev-vdW-DF2 missed our pass mark (0.2 eV and 25%, with differences under 50% off and 85% right in sign). Trends between faces are barely tested. No measured case had a halogen, a precursor or a large ligand, or was on Mo or a compound.", "In all 26 whole reactions that were checked against tabulated enthalpies (of metal halides, carbonyls and RuO₄), all four methods put the way from the gaseous precursor to the film too far uphill, by a mean 1.6 to 1.9 eV a molecule (47% to 57% of the mean size). Their spread doesn't show this error, and how it's shared among the steps is unknown.", "A random 75 early fragments were searched again, about three times as hard and from another seed. In rev-vdW-DF2 that found a state over 0.1 eV lower (3% of a mean formation energy) in 6 of them, by at most 0.8 eV. The larger ones among them had had about 50 to 65 starts on PET-MAD, where later ones have 112."], "first_starts_that_became_something_else_on_PET-MAD": {"Mo(CO)3* + H*": 27, "Mo(CO)2* + CO* + H*": 13, "MoH(CO)2* + CO*": 8}, "formation_energy_eV": {"reaction": "Mo(solid) + 3 CH4(g) + 3 H2O(g) → MoH(CO)3* + 8.5 H2(g)", "rev-vdW-DF2": 2.2, "r²SCAN+rVV10": 2.54, "optB88-vdW": 2.12, "RPBE": 4.05, "range": "1.93 eV, 71% of their mean size (0.42 eV without RPBE)", "signs": "agree"}, "in_rev-vdW-DF2": {"bonded": "Mo to 4 Mo; C to 3 Mo (×3); O to 1 Mo; O to 2 Mo; H to 2 Mo", "bonds_to_the_slab_Å": {"Mo1–Mo(s)": [2.47, 2.57, 2.88, 3.02], "C2–Mo(s)": [2.26, 2.32, 2.34], "O3–Mo(s)": [2.09], "C4–Mo(s)": [2.05, 2.41, 2.54], "C6–Mo(s)": [2.17, 2.3, 2.36], "O7–Mo(s)": [2.12, 2.38], "H8–Mo(s)": [1.92, 2.12]}, "own_bonds_Å": {"Mo1–C2": 2.13, "C2–O3": 1.3, "Mo1–C4": 2.4, "Mo1–O5": 2.19, "C4–O5": 1.25, "Mo1–C6": 2.16, "C6–O7": 1.35, "Mo1–H8": 1.94}, "bader_charge_e": -2.75, "bader_charges_e": {"Mo1": 0.98, "C2": -0.07, "O3": -1.06, "C4": 0.2, "O5": -1.11, "C6": -0.21, "O7": -1.07, "H8": -0.42}, "work_function_eV": {"clean": 4.84, "with_it": 5.02}, "d_band_centre_of_the_bonded_atoms_when_clean_eV": -0.21, "largest_move_of_a_slab_atom_Å": 0.22, "wavenumbers_cm-1": "94 117 143 152 181 204 221 233 274 306 326 345 360 386 394 413 428 457 739 934 1021 1206 1247 1439", "poses_and_their_eV_above_it_on_the_structures_mesh": [["Mo to 4 Mo; C to 3 Mo (×3); O to 1 Mo; O to 2 Mo; H to 2 Mo", 0.0], ["Mo to 4 Mo; C to 3 Mo (×2); O to 3 Mo; O to 2 Mo; H to 3 Mo", 0.5], ["Mo to 4 Mo; C to 3 Mo (×2); O to 2 Mo (×2); H to 1 Mo", 0.51], ["Mo to 4 Mo; C to 3 Mo (×2); O to 2 Mo; H to 1 Mo", 0.51], ["Mo to 4 Mo; C to 3 Mo (×2); O to 2 Mo; O to 3 Mo; H to 2 Mo", 0.52], ["Mo to 4 Mo; C to 3 Mo (×2); O to 2 Mo; H to 2 Mo", 0.55], ["Mo to 3 Mo; C to 3 Mo (×3); O to 2 Mo (×2); O to 1 Mo", 0.59]], "structure_Å": "Mo1 0.00 0.00 1.92; C2 -0.50 2.06 1.70; O3 -0.56 3.26 2.20; C4 2.33 0.51 1.65; O5 1.98 0.27 2.82; C6 0.45 -2.08 1.55; O7 0.95 -3.31 1.80; H8 -1.87 -0.30 1.50; Mo(s) -2.03 1.29 0.10; Mo(s) -1.15 -1.35 0.06; Mo(s) 0.77 1.32 -0.01; Mo(s) 1.69 -1.28 -0.04; Mo(s) -0.24 3.83 0.22; Mo(s) 3.43 1.26 0.08; Mo(s) -0.21 -3.82 0.09; Mo(s) 2.54 -3.87 0.12"}, "run_times": ["a search for a fragment's poses with the learned potential PET-MAD (72 atoms): 562 s on 16 vCPUs (AMD EPYC).", "relaxations with a learned potential, and not DFT (72 atoms): 31 s on one shared H100.", "rev-vdW-DF2 relaxation of a slab, 8 runs (64 to 72 atoms): 29 to 455 s each on 16 vCPUs (AMD EPYC, Intel Xeon).", "rev-vdW-DF2 single point on a slab, with a search for lower electronic states, 3 runs (64 to 72 atoms): 20 to 863 s each on 16 vCPUs (AMD EPYC, Intel Xeon).", "r²SCAN+rVV10 single point on a slab, with a search for lower electronic states, 2 runs (64 to 72 atoms): 166 to 443 s each on 16 vCPUs (AMD EPYC, Intel Xeon).", "optB88-vdW single point on a slab, with a search for lower electronic states, 2 runs (64 to 72 atoms): 41 to 75 s each on 16 vCPUs (AMD EPYC).", "RPBE single point on a slab, with a search for lower electronic states, 2 runs (64 to 72 atoms): 45 to 86 s each on 16 vCPUs (AMD EPYC, Intel Xeon).", "rev-vdW-DF2 force constants of an adsorbate by finite differences in the DFT code, 2 runs (72 atoms): 357 to 370 s each on 16 vCPUs (AMD EPYC)."]}